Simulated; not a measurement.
{"formula": "Cu2ZnSnTeSe3", "space_group": "Cm", "property": "surface energy and work function", "of": {"face": "(1 1 0)", "terminations": ["half a plane of Zn, with Se at 0.54 Å beneath it as cut", "half a plane of Zn, with Te at 0.54 Å beneath it as cut"]}, "method": {"name": "r²SCAN+rVV10 on a slab", "program": "dft", "known_error": "In our r²SCAN tests, work functions were 0.2 eV too low on average and up to 0.7 (37 faces of 16 crystals), and five elements' mean surface energies within 21% of measurement; compounds' are untested."}, "notes": ["The surface stress is rough: in our test on one face of a metal, it went from 0.8 to 1.9 N/m with the mesh and the thickness.", "The cut leaves half of one plane on each side, and a face that ends in a whole plane can have very different values.", "The cut breaks 4.0 Zn–Se (2.46 to 2.47 Å), 2.7 Cu–Se (2.41 Å), 2.7 Cu–Te (2.54 Å) and 1.3 Zn–Te (2.62 Å) bonds per nm², for the two new faces together.", "The slab's two sides differ, so its energy and stress are their means, and any pair of numbers is in the order of the terminations.", "The slab is bare and stoichiometric. A learned potential (PET-OMat) chose its cut and starting positions, from which r²SCAN+rVV10 relaxed it, with its middle held. A reconstruction may have been missed, and no other thickness was tried.", "The values leave out spin–orbit coupling.", "The remaining notes are on the crystal's structure and ground state.", "r²SCAN+rVV10 puts Cu's and Ag's filled d levels too high, so such a compound's gap is typically 0.6 to 1.1 eV too narrow, and can close."], "caution": "Some of these results are doubtful; see the notes after them.", "values": {"mean_surface_energy_J_per_m2": 0.61, "work_function_eV": null, "mean_tensile_surface_stress_averaged_over_directions_N_per_m": 0.0, "outer_atoms_move_out_from_slab_middle_A": [{"Zn": -1.88}, {"Zn": -1.44}]}, "structure": {"cell": {"a": 8.192, "b": 8.128, "c": 7.076, "beta": 125.21}, "sites": [["Cu", "4b", 0, 0.2362, 0], ["Zn", "2a", 0.5027, 0, 0.5233], ["Sn", "2a", 0.0185, 0, 0.5169], ["Te", "2a", 0.6073, 0, 0.2358], ["Se", "2a", 0.1361, 0, 0.2477], ["Se", "4b", 0.1408, 0.258, 0.7822]], "relaxed_in": "r²SCAN+rVV10", "starting_structure": "a calculated one from the Open Quantum Materials Database", "slab": {"atoms": 48, "thickness_A": 15.5, "surface_cell": {"a": 7.07, "b": 10.81, "gamma": 77.3}}}, "ground_state": {"method": "r²SCAN+rVV10", "program": "dft", "energy_above_hull_meV_per_atom": 30, "magnetic_order": "none"}, "notes_on_the_results": {"notes": ["The crystal has next to no gap, but the slab has one of 0.36 eV, and its Fermi level is taken at the middle of that. So its levels are unreliable, and aren't given as values.", "Relaxing forms new Cu–Zn bonds of 2.57 Å.", "It moves Zn atoms by up to 1.9 Å, so the values are of a face that has rearranged, and may no longer end as it was cut.", "Another cut of this face gives 0.7 J/m², as the mean of its two sides.", "Another cut of this face gives 0.73 J/m², as the mean of its two sides."]}, "run_times": {"this_property": ["The learned potential PET-OMat, first guess at the structure, which DFT may not use (8 atoms): 13 s on 4 vCPUs (Intel Xeon).", "The learned potential PET-OMat, screening and relaxations of candidate slabs, 3 runs (at most 112 atoms): from 40 s (1 face) to 2.6 min (13 faces) on 16 vCPUs, summing to 4.2 min.", "r²SCAN+rVV10 relaxation in a fixed cell, 6 runs (cell with vacuum): from 48 s (24 atoms, 36 k-points, 4 steps) to 5.5 min (48 atoms, 24 k-points, 7 steps) on 16 vCPUs (AMD EPYC), summing to 16 min.", "r²SCAN+rVV10 single point, 11 runs: from 33 s (8 atoms, 1,024 k-points) to 3.5 min (48 atoms, 50 k-points, cell with vacuum) on 16 vCPUs, summing to 19 min.", "r²SCAN+rVV10 single point with band energies, 2 runs (cell with vacuum): 3.3 min (24 atoms, 100 k-points, bands at 38 k-points) and 3.8 min (48 atoms, 40 k-points, bands at 17 k-points) on 16 vCPUs (AMD EPYC).", "Together these used 12 vCPU-hours.", "These runs were for 6 cuts of its faces together."]}}